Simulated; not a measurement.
{"formula": "Sr2MgAs2", "space_group": "Cmc2_1", "property": "Bader charges", "method": {"name": "r²SCAN+rVV10, with Bader's analysis of the density", "program": "our DFT code", "known_error": "In our tests on over 100 crystals, our DFT code's and VASP's mean charges of an element differed by 0.01 e in the median, and by about 0.3 e at most, in perchlorates, where our DFT code's match a calculation with all the electrons."}, "notes": ["Sites are numbered by element in the order of the structure's list, and are given only where an element's atoms differ by 0.05 e or more.", "A Bader charge is not an oxidation state: in a salt it's usually smaller, and in an alloy it also counts how the atoms share the space.", "Our own script averages the atoms' charges, and gives any maximum of the density on a bond between two like atoms of a non-metal or metalloid to those atoms.", "The remaining notes are on the crystal's structure and ground state.", "The gap in r²SCAN+rVV10 is typically 20 to 30% too narrow, by our tests."], "structure": {"cell": {"a": 4.438, "b": 16.758, "c": 7.66}, "sites": [["Sr", "4a", 0, 0.0366, 0], ["Sr", "4a", 0, 0.2037, 0.3339], ["Mg", "4a", 0, 0.405, 0.1493], ["As", "4a", 0, 0.1713, 0.7329], ["As", "4a", 0, 0.44, 0.7966]], "relaxed_in": "r²SCAN+rVV10", "starting_structure": "a calculated one, made by putting other elements into a structure from the Materials Project or the Crystallography Open Database and relaxing it with the learned potential PET-OMat"}, "values": {"mean_charges_e": {"Sr": 1.41, "Mg": 1.55, "As": -2.18}, "charges_of_unlike_sites_e": {"Sr1": 1.37, "Sr2": 1.44}, "mean_basin_volumes_Å3": {"Sr": 20.9, "Mg": 7.3, "As": 46.6}}, "ground_state": {"method": "r²SCAN+rVV10", "program": "our DFT code", "energy_above_hull_meV_per_atom": 0, "magnetic_order": "none"}, "run_times": {"this_property": ["Our DFT code, r²SCAN+rVV10 single point with Bader charges (10 atoms, 160 k-points): 30 s on 4 vCPUs (AMD EPYC)."]}}